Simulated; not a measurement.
{"formula": "VNiRuGa", "space_group": "F-43m", "property": "optical response and colour of a metal", "method": {"name": "r²SCAN", "program": "dft", "known_error": "In our tests on 21 metals, its reflectance near 633 nm missed the measured one by 4 percentage points in the median, but by 19 to 28 in copper, TiN and AuAl₂, and in an earlier test by 38 in VN."}, "notes": ["The spectrum is that of independent particles, without local fields or spin–orbit coupling. The free electrons' damping isn't calculated, but taken as 0.1 eV. The transitions between bands are smeared by 0.1 eV, and their lifetimes, which would smooth peaks and dips, are left out.", "A reflectance is a flat surface's at normal incidence, and the colour is that of its mirror reflection in daylight. They and ε are means over polarisations. The film is free-standing and has that mean ε, and the sunlight is AM1.5G. The sphere is far smaller than the wavelength, and a value for a range is a mean over photon energy.", "These are the figures of the magnetic order that is given, and can change much with that order. The plasma energy and colour can be far off if the moments are false.", "The lowest plasmon is taken as the first energy at which ε₁ rises through zero with an ε₂ under 2, or under 5 if that zero is sharp. The strongest peak of energy loss can lie far higher. Over 8 eV ε₁ often grazes zero, so the plasmon can be many eV wide, and another zero could have counted. Its energy hasn't been tested against measurement.", "The remaining notes are on the crystal's structure and ground state.", "r²SCAN can give a metal moments that are too large, or that the real one lacks, and can choose the wrong order."], "values": {"unscreened_plasma_energy_of_free_electrons_eV": 1.56, "lowest_plasmon_eV": 16.25, "interband_onset_eV": null, "reflectance_percent": {"450 nm": 56, "550 nm": 52, "633 nm": 52, "650 nm": 52}, "permittivity_at_633_nm": {"ε1": 15, "ε2": 24}, "interband_ε2": {"0.5 eV": 37, "0.75 eV": 46, "1 eV": 36, "1.25 eV": 28, "1.5 eV": 25, "2 eV": 24, "3 eV": 27, "5 eV": 9.6}, "colour_CIELAB": {"L*": 77, "a*": 1, "b*": -4, "C*": 4}, "sunlight_absorbed_by_an_opaque_piece_percent": 45, "daylight_through_a_10_nm_film_percent": 17, "absorption_of_a_small_sphere_in_water_um2_per_um3": {"400 to 700 nm": 7.6, "700 to 1350 nm": 3.6}, "mean_interband_ε2_from_800_to_2500_nm": 35}, "structure": {"cell": {"a": 5.898}, "sites": [["V", "4a", 0, 0, 0], ["Ni", "4c", 0.25, 0.25, 0.25], ["Ru", "4d", 0.75, 0.75, 0.75], ["Ga", "4b", 0.5, 0.5, 0.5]], "relaxed_in": "r²SCAN", "starting_structure": "a calculated one from the Open Quantum Materials Database"}, "ground_state": {"method": "r²SCAN", "program": "dft", "energy_above_hull_meV_per_atom": 52, "magnetic_order": "ferromagnetic"}, "notes_on_the_results": {"notes": ["The mean ε₁ first rises through zero at 0.17 eV, but with an ε₂ of 40 that is too damped to count as a plasmon. The lowest zero that is sharp, or has little loss, is the plasmon at 16.25 eV.", "Up to 8 eV, the mean ε₂ of the transitions between bands has local peaks of 48 at 0.8 eV and 30 at 2.8 eV. It is already over 1 at 0.3 eV, the lowest energy that is looked at, so no onset is given. A clear window, in which it stays under 1 just above the plasmon, is looked for only where the plasmon lies under 5 eV.", "The absorption of a small sphere of it in water has no strong, clear peak between 0.5 and 5 eV, but rises to 56 μm² per μm³ by 5 eV. The sphere's plasmon needs ε₁ near −3.5 and a small ε₂."]}, "run_times": {"this_property": ["r²SCAN single point with independent-particle optics (4 atoms, 16×16×16 k-mesh, 64 bands, k·p interpolation between the k-points, spin-polarised): 98 s on 4 vCPUs (Intel Xeon)."]}}